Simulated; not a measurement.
{"formula": "LaYO3", "space_group": "Ibca", "property": "electric field gradients and quadrupole couplings", "method": {"name": "r²SCAN", "program": "dft", "known_error": "In our tests on 74 crystals, 83 quadrupole couplings of various elements lay typically 10% from the measured ones, and within 25% four times in five, though small ones can be far off."}, "notes": ["The gradients are for atoms at rest. Vzz is the tensor's principal value of largest size. A coupling is the size of eQVzz/h, for the isotope's tabulated quadrupole moment Q (Stone, IAEA, INDC(NDS)-0833, 2021). A site's number counts its element's sites in the structure's order.", "The remaining notes are on the crystal's structure and ground state.", "The gap in r²SCAN is typically 20 to 30% too narrow, by our tests."], "caution": "Some of these results are doubtful; see the notes after them.", "values": {"sites": {"La1": {"Vzz_1e21_V_per_m2": 25.9, "asymmetry": 0.48, "Vzz_axis": "at 63° to its shortest bond (to O)", "isotope": "139La", "quadrupole_coupling_size_MHz": 129, "highest_NQR_line_MHz": 27.0}, "La2": {"Vzz_1e21_V_per_m2": -14.9, "asymmetry": 0.1, "Vzz_axis": "at 44° to its shortest bond (to O)", "isotope": "139La", "quadrupole_coupling_size_MHz": 74.3, "highest_NQR_line_MHz": 15.9}, "Y1": {"Vzz_1e21_V_per_m2": -2.44, "asymmetry": 0.2}, "Y2": {"Vzz_1e21_V_per_m2": -6.32, "asymmetry": 0.21}, "O1": {"Vzz_1e21_V_per_m2": -1.32, "asymmetry": 0.71, "isotope": "17O", "quadrupole_coupling_size_MHz": 0.815, "highest_NQR_line_MHz": 0.226}, "O2": {"Vzz_1e21_V_per_m2": -1.9, "asymmetry": 0.59, "isotope": "17O", "quadrupole_coupling_size_MHz": 1.17, "highest_NQR_line_MHz": 0.333}, "O3": {"Vzz_1e21_V_per_m2": -1.78, "asymmetry": 0.81, "isotope": "17O", "quadrupole_coupling_size_MHz": 1.1, "highest_NQR_line_MHz": 0.301}}}, "structure": {"cell": {"a": 10.971, "b": 10.992, "c": 11.023}, "sites": [["La", "8a", 0, 0, 0], ["La", "8d", 0.25, 0.2236, 0], ["Y", "8c", 0.2182, 0, 0.25], ["Y", "8e", 0, 0.25, 0.2779], ["O", "16f", 0.098, 0.142, 0.1342], ["O", "16f", 0.1308, 0.1037, 0.8497], ["O", "16f", 0.1404, 0.1262, 0.3907]], "relaxed_in": "r²SCAN", "starting_structure": "an ordered model of a disordered alloy, made by putting other elements into a structure from the Materials Project or the Crystallography Open Database and relaxing it with the learned potential PET-OMat"}, "ground_state": {"method": "r²SCAN", "program": "dft", "energy_above_hull_meV_per_atom": 32, "magnetic_order": "none"}, "notes_on_the_results": {"notes": ["Where the asymmetry is near 1, Vzz's sign and axis say little.", "The remaining notes are on the crystal's structure and ground state.", "Another structure of this formula, one from the Materials Project in space group Pnma, lies 16 meV per atom below the crystal."]}, "run_times": {"this_property": ["r²SCAN single point with electric field gradients (40 atoms, 72 k-points): 14 s on 16 vCPUs (AMD EPYC)."]}}